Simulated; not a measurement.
{"formula": "CaYNi10", "space_group": "Pmmm", "property": "magnetic ground state among collinear orders", "method": {"name": "r²SCAN", "program": "dft", "known_error": "On metals of V to Ni other than oxides and halides in our tests, it told rightly whether a magnet has a net moment or is an antiferromagnet in 82 of 96, made strong magnets' net moments 14% too large on average, and gave moments to 13 of 22 that have no magnetic order. Its competing phases and elements may have used any of our builds. Put on one zero, their energies agreed within 0.13 meV per atom in nine of ten, but about one magnetic run in fifty ended in another state."}, "notes": ["The moments are spins alone, and a site's is that within a sphere whose radius is about 0.4 of its atom's shortest bond.", "A label such as Ni1 counts that element's sites, in the structure's order.", "Moments that are too large can reverse the polarisation's sign, as they do in iron.", "In our tests r²SCAN made most magnetic metals' net moments too large, a few by over half. A weak moment can be several times too large, and even a large one may not be real."], "caution": "Some of these results are doubtful; see the notes after them.", "values": {"magnetic_order": "ferromagnetic", "kind_of_order_is_decided_in_this_method": true, "net_moment_μB_per_formula_unit": 4.45, "magnetisation_T": 0.32, "site_moments_μB": {"Ca": -0.05, "Y": -0.08, "Ni1": 0.55, "Ni2": 0.59, "Ni3": 0.46, "Ni4": 0.51, "Ni5": 0.56}, "spin_polarisation_at_fermi_level_percent": -60, "list_of_orders": [{"order": "parallel spins", "energy_meV_per_magnetic_atom": 0}, {"order": "no moments", "energy_meV_per_magnetic_atom": 35}]}, "structure": {"cell": {"a": 3.902, "b": 4.864, "c": 8.418}, "sites": [["Ca", "1a", 0, 0, 0], ["Y", "1g", 0, 0.5, 0.5], ["Ni", "1d", 0.5, 0, 0.5], ["Ni", "1f", 0.5, 0.5, 0], ["Ni", "2q", 0, 0, 0.3341], ["Ni", "2r", 0, 0.5, 0.1674], ["Ni", "4v", 0.5, 0.2523, 0.2527]], "relaxed_in": "r²SCAN", "starting_structure": "a calculated one from the Alexandria database"}, "ground_state": {"method": "r²SCAN", "program": "dft", "energy_above_hull_meV_per_atom": 0}, "notes_on_the_results": {"notes": ["By their coarse meshes of k-points, the list's energies can be several meV off.", "The polarisation is averaged over about 0.1 eV, and is negative since it favours the minority spin.", "This is the lowest state found from 12 collinear starts. The list's distances and energies, per Ni, are from rougher runs with fewer k-points, on the structure relaxed from parallel spins. With the two compared states relaxed and with the full k-points, the best other state lies 35 meV per Ni higher."]}}